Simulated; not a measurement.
{"formula": "RbNbO3", "space_group": "Amm2", "property": "elastic stiffness", "method": {"name": "r²SCAN, from the stresses under strains of about 1% with the atoms relaxed, at 0 K", "program": "dft", "known_error": "In our tests of r²SCAN on semiconductors and insulators without moments, the bulk modulus was typically 6% from the measured one (167 crystals), and the shear modulus 4%, mostly too high (57)."}, "notes": ["The constants are the independent ones, in Voigt's notation, with x along a and y in the plane of a and b.", "The first three moduli are a polycrystal's, as Hill's means of Reuss's and Voigt's bounds, and they give the sound speeds and the Debye temperature. The hydrostatic bulk modulus is a single crystal's, in the limit of zero pressure. The minimum conductivity is Cahill's estimate of what vibrations alone would carry in the same solid fully disordered, at high temperature, and isn't the crystal's.", "An elastically stable crystal can still have unstable vibrations.", "The remaining notes are on the crystal's structure and ground state.", "The measured crystal that matches it was made under high pressure, and may be only metastable at normal pressure.", "A real form can lie above another if it is made at high pressure or temperature. DFT can also misrank two forms, as r²SCAN puts rutile above anatase, and hcp Co above bcc.", "The gap in r²SCAN is typically 20 to 30% too narrow, by our tests."], "caution": "Some of these results are doubtful; see the notes after them.", "structure": {"cell": {"a": 3.981, "b": 5.865, "c": 5.907}, "sites": [["Rb", "2a", 0, 0, 0], ["Nb", "2b", 0.5, 0, 0.4781], ["O", "2a", 0, 0, 0.5239], ["O", "4e", 0.5, 0.2395, 0.2741]], "relaxed_in": "r²SCAN", "starting_structure": "a measured one from the Crystallography Open Database"}, "values": {"bulk_modulus_GPa": 93.6, "shear_modulus_GPa": 41.3, "young_modulus_GPa": 108, "poisson_ratio": 0.31, "elastically_stable": true, "elastic_constants_GPa": {"C11": 328, "C12": 86.3, "C13": 86.5, "C22": 175, "C23": -7.2, "C33": 152, "C44": 2.9, "C55": 86.3, "C66": 97.0}, "density_g_per_cm3": 5.45, "hydrostatic_bulk_modulus_GPa": 77.6, "bulk_modulus_bounds_GPa": [77.6, 110], "shear_modulus_bounds_GPa": [12.6, 69.9], "universal_anisotropy_index": 23, "bulk_over_shear_modulus": 2.27, "young_moduli_along_x_y_z_GPa": [232, 146, 124], "linear_compressibilities_along_x_y_z_per_TPa": [-0.47, 6.23, 7.12], "longitudinal_sound_speed_km_per_s": 5.22, "transverse_sound_speed_km_per_s": 2.75, "mean_sound_speed_km_per_s": 3.08, "debye_temperature_K": 382, "minimum_lattice_thermal_conductivity_W_per_m_K": 1.0}, "ground_state": {"method": "r²SCAN", "program": "dft", "energy_above_hull_meV_per_atom": 28, "magnetic_order": "none"}, "notes_on_the_results": {"notes": ["The crystal is so anisotropic that its polycrystal's moduli are only a rough guide.", "The remaining notes are on the crystal's structure and ground state.", "The crystal lies 28 meV per atom above another structure of this formula, a measured one (COD 1530739) in space group P-1."]}, "run_times": {"this_property": ["r²SCAN relaxation in a fixed cell for the elastic constants, 7 runs (5 atoms, 250 k-points): from 8 s (1 step) to 21 s (6 steps) on 4 vCPUs (AMD EPYC), summing to 1.9 min."]}}